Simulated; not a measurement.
{"formula": "RbFeInCl6", "space_group": "C2", "property": "band gap", "method": {"name": "HSE06, without phonons or spin–orbit coupling", "program": "dft", "known_error": "In our tests on 44 magnetic insulators of 3d metals, HSE06 missed the measured gap, mostly an edge of absorption, by 0.7 eV on average, and was usually too wide."}, "notes": ["The least direct gap is taken within one spin.", "HSE06's band edges were sought on its k-mesh, at points where the ground state's bands lie at or near their edges, and where its own levels pointed to a narrower gap. So a place that symmetry doesn't fix is usually taken from those bands, and is only rough.", "Excitations within a partly filled d shell can absorb light far below this gap.", "HSE06 with spin–orbit coupling isn't set up here for magnets.", "Spin–orbit coupling, which is left out, may change this gap.", "Coordinates of k are in the reciprocal axes of the conventional cell.", "The remaining notes are on the crystal's structure and ground state.", "The crystal's structure is within 0.1 Å of space group P312.", "r²SCAN+U+rVV10 can choose the wrong magnetic order, or give one to a crystal that really has none.", "With a U, an order of the d orbitals can distort a crystal far more than it really does."], "caution": "The crystal's structure or ground state is in some doubt; see the notes after the results.", "values": {"band_gap_eV": 3.5, "gap_type": "indirect", "valence_top_at": "zone-boundary point k = (0.5, 0.5, −0.5)", "conduction_bottom_at": "Γ", "least_direct_gap_eV": 3.55, "least_direct_gap_at": "near k = (0.52, 0, −0.28)", "band_gap_with_spin_orbit_eV": null, "sizes_of_the_largest_moments_within_atomic_spheres_μB": {"Fe": 3.62}}, "structure": {"cell": {"a": 6.506, "b": 11.233, "c": 7.2, "beta": 90.29}, "sites": [["Rb", "2a", 0, 0, 0], ["Fe", "2b", 0, 0.6678, 0.5], ["In", "2b", 0, 0.3319, 0.5], ["Cl", "4c", 0.1306, 0.5023, 0.6981], ["Cl", "4c", 0.1808, 0.8146, 0.6978], ["Cl", "4c", 0.1887, 0.185, 0.702]], "relaxed_in": "r²SCAN+U+rVV10 (U = 2.5 eV on Fe)", "starting_structure": "a calculated one from the Alexandria database"}, "ground_state": {"method": "r²SCAN+U+rVV10", "program": "dft", "energy_above_hull_meV_per_atom": 15, "band_gap_eV": 2.99, "magnetic_order": "ferromagnetic", "kind_of_order_is_decided_in_this_method": false}, "notes_on_the_results": {"notes": ["Both edges belong to the minority spin.", "The remaining notes are on the crystal's structure and ground state.", "The crystal's relaxation began in space group P312 with 9 atoms in the primitive cell, and didn't keep that symmetry.", "The magnetic order is undecided, since the lowest states are too close to rank with confidence.", "The gap depends on the order: in r²SCAN+U+rVV10 and on the same k-points, another state, with opposed spins and no net moment, has a gap that is 0.07 eV wider."]}, "run_times": {"this_property": ["HSE06 single point with band energies (9 atoms, 32 k-points, bands at 5 k-points, spin-polarised): 3.0 min on 16 vCPUs (Intel Xeon)."]}}